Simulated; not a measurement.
{"material": "amorphous Al₅₄Ba₂₅Si₁₆Sr₅ oxynitride with 12% N", "nominal_atomic_percent": {"Al": 22.99, "Ba": 10.64, "N": 6.89, "O": 50.54, "Si": 6.81, "Sr": 2.13}, "how_its_cells_were_made": "The learned potential PET-MAD-S 1.6 cooled 6 melts of about 100 atoms (starting temperature 3500 to 4300 K) at 77 to 94 K/ps, with its pressure corrected to DFT's, to 45% of their starting temperature, and then to 300 K in a few ps. VASP, in r²SCAN+rVV10 without spin, then relaxed each glass's atoms and volume at 0 K. Springs kept the hot anions from pairing. So fast a quench leaves more disorder than a real glass has, and the composition may really crystallise or unmix.", "cell": "Number 6 of 6. One cell's values scatter about the glass's.", "atoms_in_the_cell": {"Al": 23, "Ba": 11, "N": 7, "O": 50, "Si": 6, "Sr": 3}, "structure": {"method": "A learned potential's quench, last relaxed in r²SCAN+rVV10 by our DFT code.", "cubic_cell_side_angstrom": 11.489, "positions_angstrom": {"Al": [[7.31, 4.33, 10.05], [3.72, 1.19, 0.09], [4.85, 9.13, 6.99], [0.09, 4.15, 2.03], [1.29, 2.0, 1.75], [9.44, 4.28, 4.57], [6.52, 0.02, 0.77], [2.94, 5.08, 6.02], [4.79, 6.05, 8.32], [2.93, 3.55, 4.0], [5.59, 3.07, 0.26], [7.35, 1.81, 9.67], [3.32, 9.85, 10.12], [0.52, 3.97, 6.49], [0.8, 0.9, 6.69], [10.72, 9.94, 7.5], [3.15, 6.72, 11.0], [10.89, 1.89, 4.1], [11.37, 9.39, 10.55], [3.37, 4.19, 1.29], [5.31, 2.24, 2.73], [7.79, 8.69, 7.11], [6.51, 0.13, 7.14]], "Ba": [[1.79, 7.73, 8.2], [0.8, 10.1, 1.9], [0.73, 0.97, 10.06], [6.44, 5.52, 5.57], [7.18, 9.74, 4.0], [10.86, 4.73, 10.04], [8.32, 10.04, 10.04], [9.27, 1.43, 1.44], [3.42, 3.18, 8.74], [10.18, 7.29, 5.25], [7.81, 6.1, 1.56]], "N": [[1.96, 3.63, 2.4], [5.27, 1.32, 1.1], [3.58, 9.84, 8.18], [3.97, 8.38, 11.06], [6.41, 5.59, 8.98], [3.58, 0.31, 9.99], [10.48, 3.51, 3.31]], "O": [[2.19, 9.32, 4.24], [2.15, 3.49, 5.61], [4.02, 2.15, 3.92], [4.78, 7.42, 7.26], [7.62, 0.82, 8.27], [3.52, 5.85, 0.96], [1.43, 5.64, 6.7], [7.58, 0.81, 11.05], [8.2, 3.15, 5.4], [1.37, 7.54, 1.96], [8.54, 5.64, 3.99], [3.6, 5.24, 4.38], [5.95, 10.08, 11.42], [6.76, 7.7, 10.88], [11.45, 2.17, 5.78], [1.11, 11.34, 5.34], [8.06, 7.82, 8.61], [8.55, 3.14, 9.48], [11.12, 5.64, 1.18], [4.99, 3.8, 1.95], [7.01, 0.67, 5.54], [3.66, 3.07, 11.38], [7.07, 4.04, 0.32], [10.61, 10.87, 11.16], [10.92, 8.16, 0.27], [7.64, 11.03, 1.98], [9.16, 9.69, 6.83], [1.33, 6.63, 10.88], [5.74, 8.07, 1.79], [3.48, 5.92, 9.47], [8.51, 5.82, 10.38], [5.95, 2.85, 9.93], [0.32, 1.06, 2.86], [4.85, 0.69, 7.4], [4.93, 9.65, 5.33], [0.43, 3.24, 8.15], [0.46, 9.12, 6.46], [1.58, 9.75, 10.45], [11.03, 9.46, 4.05], [6.94, 2.15, 3.33], [10.85, 9.0, 8.96], [9.27, 1.09, 4.23], [10.41, 4.65, 6.04], [6.49, 9.86, 7.47], [11.07, 0.17, 7.74], [2.25, 0.82, 0.93], [4.29, 4.83, 7.09], [7.61, 7.71, 5.71], [2.33, 0.88, 7.6], [0.13, 2.88, 0.65]], "Si": [[3.62, 0.04, 8.29], [0.47, 7.0, 0.76], [0.82, 9.77, 4.97], [7.4, 6.79, 9.64], [5.53, 8.53, 0.24], [7.82, 1.75, 4.62]], "Sr": [[3.54, 11.48, 5.03], [3.5, 7.44, 2.99], [9.51, 2.27, 7.37]]}}, "density": {"method": "The volume that VASP's r²SCAN+rVV10 gave after the learned potential's quench.", "known_error": "It was 4% from the measured density (root mean square) in 45 oxide glasses and dense films.", "g_per_cm3": 3.79}, "thermal_conductivity": {"method": "Calculated by the harmonic theory of Allen and Feldman, in r²SCAN+rVV10 without spin, by our plane-wave PAW DFT code. That relaxed the cell's atoms again at its volume, to 0.003 eV/Å, and found its force constants by perturbation theory, at 500 eV and Γ. They were interpolated to 4×4×4 wavevectors, with the long-ranged forces of the Born charges. A mode's diffusivity sums its couplings to the others by the heat flux, and we gave that sum's delta function a Gaussian's standard deviation of 1.2 meV, which is four spacings of the lower half of the modes. The modes have Bose–Einstein statistics, and the structure is frozen at every temperature. Anharmonicity, the long free paths of sound waves, any electrons' heat and a film's interfaces are left out.", "known_error": "It usually reads low, and it failed its check on films. For about 55 bulk oxide glasses at room temperature, it gave a median 0.8 of the measured value, and 0.65 to 1.1 for eight in ten. About a quarter of those were measured as diffusivities, which we multiplied by our own heat capacities. For 19 oxide and nitride films the median was 0.8 too, but that range was 0.5 to 1.6, and it predicted the changes between one laboratory's films no better than assuming none. In–Zn and In–Ga–Zn oxides read 0.45 to 0.75, and no oxide of Hf or Zr could be checked. Other temperatures are nearly unchecked, and the cold values can be much lower still, as Si₃N₄'s was at 100 K.", "at_300_k_w_per_m_k": 0.649, "along_x_y_and_z_at_300_k_w_per_m_k": [0.641, 0.689, 0.618], "by_temperature_w_per_m_k": {"100 K": 0.322, "150 K": 0.449, "200 K": 0.538, "250 K": 0.603, "300 K": 0.649, "400 K": 0.71, "500 K": 0.745, "600 K": 0.766}}, "dielectric_response": {"method": "Perturbation theory in r²SCAN+rVV10 by our DFT code, on a shifted 2×2×2 mesh, with the ions' part from the harmonic modes at Γ. One soft mode can dominate that part in a cell.", "known_error": "These weren't themselves checked against measurements. In 356 oxide cells both constants were a median 2% above those of a method in VASP, whose static constant erred by about 25% against measured oxides. That one was 1.6 to 1.8 times too high for five of nine films with much La or Zr, and only 0.4 to 0.6 of the four highest measured constants, those of Nb₂O₅, SrTa₂O₆, LaLuO₃ and a bismuth borate.", "electronic_dielectric_constant": 2.93, "static_dielectric_constant": 9.96, "mean_born_charges_e": {"Al": 2.5, "Ba": 2.63, "N": -2.14, "O": -1.93, "Si": 2.93, "Sr": 2.43}}, "run_times": ["r²SCAN+rVV10 relaxation, perturbation theory with a field and Allen–Feldman sums in our DFT code (100 atoms): 428 s on 16 vCPUs (AMD EPYC)."]}